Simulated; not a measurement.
{"formula": "NaLiRhCl6", "space_group": "P-31c", "property": "plasma frequency and Fermi velocity", "method": {"name": "r²SCAN", "program": "The DFT code and BoltzTraP2 26.3.1", "known_error": "In our tests on 28 metals, its plasma frequencies missed the measured ones by 13% in the median and were mostly too high, most of all in the magnets Fe and FeSn, at 1.7 and 2.6 times the measured."}, "notes": ["BoltzTraP2 interpolated the bands from 192 irreducible k-points. The sums over the Fermi surface are at 300 K, without spin–orbit coupling. The plasma frequency is Drude's, unscreened. All electrons are taken to have one mean free path λ, which isn't calculated. Correlations that make electrons heavier are left out.", "These are the figures of the magnetic order that is given, and can change much with that order.", "The remaining notes are on the crystal's structure and ground state.", "Without a U, r²SCAN can turn an insulating oxide or halide with moments into a metal.", "r²SCAN can give a metal moments that are too large, or that the real one lacks, and can choose the wrong order."], "caution": "The crystal's structure or ground state is in some doubt; see the notes after the results.", "structure": {"cell": {"a": 6.308, "c": 11.715}, "sites": [["Na", "2b", 0, 0, 0], ["Li", "2c", "1/3", "2/3", 0.25], ["Rh", "2d", "2/3", "1/3", 0.25], ["Cl", "12i", 0.0234, 0.3724, 0.6362]], "relaxed_in": "r²SCAN", "starting_structure": "a calculated one from the Alexandria database"}, "values": {"plasma_frequency_eV": 0.9, "rms_fermi_velocity_1e5_m_per_s": 1.18, "resistivity_times_mean_free_path_1e-16_ohm_m2": 74.9, "lowest_plasma_frequency_eV": 0.81, "highest_plasma_frequency_eV": 1.06, "resistivity_times_mean_free_path_along_best_axis_1e-16_ohm_m2": 55.2, "resistivity_times_mean_free_path_along_worst_axis_1e-16_ohm_m2": 91.2, "spin_polarisation_of_current_percent": -100}, "ground_state": {"method": "r²SCAN", "program": "dft", "energy_above_hull_meV_per_atom": 45, "magnetic_order": "ferromagnetic"}, "notes_on_the_results": {"notes": ["The plasma frequency is 0.81 eV in the ab plane and 1.06 along c, with a root mean square of 0.90.", "The resistivity times λ is 91.2 × 10⁻¹⁶ Ω m² in the ab plane and 55.2 along c, with a harmonic mean of 74.9.", "The mean plasma frequency is 0.01 eV for the majority spin and 0.90 eV for the minority spin, which add in squares. In these sums the two spins have 0.00 and 0.50 states per eV and atom. With one relaxation time, the current's spin polarisation is 100%, in favour of the minority spin.", "The remaining notes are on the crystal's structure and ground state.", "The Rh ions lie on a symmetry axis and, by a rough count from the net moment, may have their d level partly filled. Uniform strains that split it led to no clearly lower state, but no run started from a Jahn–Teller distortion that alternates from ion to ion. So r²SCAN could have missed a gap that needs such a distortion, or an order of the orbitals or charges.", "The ground state leaves out spin–orbit coupling, which is strong on Rh, and can change or remove the moments, and with them the order and any gap."]}, "run_times": {"this_property": ["r²SCAN single point with band energies, 5 runs (18 atoms, 294 k-points, spin-polarised): from 31 s (bands at 72 k-points) to 96 s (bands at 320 k-points) on 16 vCPUs (Intel Xeon), summing to 4.8 min.", "BoltzTraP2, band interpolation and Boltzmann transport, 3 runs (18 atoms): from 3 s (10 bands, 35 irreducible k-points) to 4 s (11 bands, 192 irreducible k-points) on 4 vCPUs (AMD EPYC), summing to 10 s.", "Together these used 77 vCPU-minutes."]}}